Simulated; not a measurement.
{"subject": "Segregation of Ti in place of Si to the coincidence interface of tetragonal MoSi2(110) with Ti-terminated TiN(111)", "series": ["Guests in place of Si at the coincidence interface of tetragonal MoSi2(110) with Ti-terminated TiN(111), in which the guest changes", "Ti in place of Si at the interfaces of MoSi2 (C11b), in which the other material or the faces that meet changes"], "method": "Plane-wave PAW r²SCAN, at a cutoff of 510 eV, with no spin–orbit coupling, zero-point energy or entropy. The periodic cell has 135 sites and one guest for every 0.71 nm² of the interface, 9.0 Å from its images. Its size is fixed, and its second interface, whose atoms are held, is 13.6 Å away across the MoSi2. The learned potential PET-MAD proposed forms at the interface from 63 starts. r²SCAN relaxed 7 of those forms, mostly the likeliest to be lowest. The perfect crystal, in a cell of 81 sites, was searched likewise. Throughout, the perfect crystal included, the guest replaces one Si atom. It may prefer another sort of site, which isn't compared here. A guest beside a vacancy wasn't tried, and a large one may lie lower there. Nor was it tried on the sites of the TiN or inside that, where it may lie lower. Relaxations ran to 0.015 eV/Å, looser than the program's default, on 6 k-points with a Gaussian smearing of 0.25 eV. Each energy is a single point on 35 k-points, at a smearing of 0.15 eV, with a search for lower electronic states, extrapolated to no smearing. In those the program solves a few k-points and interpolates to the rest, which isn't its default, and the search's trials take a coarser mesh. The other cells' meshes are about as dense. The other methods are such single points on r²SCAN's lowest structures, scaled to their own volume of MoSi2: PBEsol (480 eV, lengths × 0.9978) and RPBE (480 eV, lengths × 1.0101). Neighbours are an element's atoms up to 1.25 times as far as its nearest. A segregation energy is a form's energy less that of the guest's lowest form in the perfect crystal, so a negative one means that the interface binds it. The perfect crystal's lowest form was also relaxed in r²SCAN in a cell of 432 sites. That changes its lowest energy by -0.02 eV in r²SCAN, -0.01 eV in PBEsol and -0.01 eV in RPBE, and the segregation energies count from there. Whether the guest would dissolve or precipitate isn't tested.", "known_errors": "In our tests on 6 cases at interfaces, twice the area moved the lowest segregation energy by 0.04 eV on average (8% of the mean size, and at most 0.11 eV), and the change in the work of separation by 0.07 eV on average (8% of the mean size, and at most 0.18 eV). Harder searches on other potentials found a form over 0.05 eV lower, in the bulk or at the interface, in none of 20 random cases, and on the faces in 4 of 20. None of those tests had a compound wire or SiO2. In MoSi2 and WSi2 a defect's energy can converge slowly with the cell's size. So a weak binding's sign may differ at a lower coverage. ", "lab_check": "Too few measurements could be compared to pass or fail our segregation energies at interfaces. Against the only one, a loosely measured enthalpy at Al's interface with Al₂O₃, r²SCAN bound the guest too weakly, by 57% of the measured size.", "clean_interface": {"method": "r²SCAN", "surface_cells_of_wire_and_partner": [4, 9], "angle_between_their_shortest_lattice_vectors_deg": 0.1, "wire_strain_percent": 0, "partner_principal_strains_percent": [0.9, 0.6], "wire_thickness_A": 13.6, "partner_thickness_A": 9.6, "wire_atoms_in_a_full_layer": 12, "wire_atoms_added_at_the_interface": 0, "wires_outer_layers": [{"atoms": 12, "spacing_from_the_partners_first_layer_A": 2.34}], "pairs_across_the_interface": {"Mo-N": {"shortest_A": 3.6}, "Mo-Ti": {"shortest_A": 2.52, "within_3.77_A": {"pairs_per_nm2": 24.0, "mean_A": 3.26}}, "Si-N": {"shortest_A": 3.49}, "Si-Ti": {"shortest_A": 2.47, "within_3.25_A": {"pairs_per_nm2": 19.8, "mean_A": 2.66}}}, "work_of_separation_J_m2": 4.33, "work_of_parting_one_layer_within_the_wire_J_m2": 3.93, "found_by": "learned potentials' searches over translations and the number of the wire's formula units, with the lowest forms relaxed in r²SCAN. The orientation and termination were chosen, and the interface was kept sharp."}, "in_the_perfect_crystal": [{"form": "in place of Si", "r²SCAN": {"site_without_the_guest": {"neighbours": "9 Si at a mean 2.88 Å and 5 Mo at a mean 2.60 Å", "Voronoi_volume_A3": 13.4}, "guest_to_neighbours_A": {"Si": [2.61, 2.66, 2.66, 2.66, 2.66, 3.17, 3.17, 3.17, 3.17], "Mo": [2.63, 2.66, 2.66, 2.66, 2.66]}, "guest_Voronoi_volume_A3": 13.9, "largest_move_of_the_host_A": 0.05, "guest_Bader_charge_e": 1.32, "guest_Hirshfeld_moment_muB": 0.0}, "PBEsol": {"guest_Hirshfeld_moment_muB": 0.0}, "RPBE": {"guest_Hirshfeld_moment_muB": 0.0}}], "at_the_interface": [{"form": "in place of Si, 1.1 Å from the plane", "such_places_per_nm2": 2.82, "r²SCAN": {"site_without_the_guest": {"neighbours": "4 Mo at a mean 2.62 Å, 5 Si at a mean 2.76 Å, 2 Ti at a mean 2.71 Å and 3 N at a mean 3.94 Å", "Voronoi_volume_A3": 14.2}, "guest_to_neighbours_A": {"Si": [2.62, 2.64, 2.65, 2.66, 3.07, 3.26], "Mo": [2.63, 2.64, 2.65, 2.68], "Ti": [2.84, 2.86, 3.51]}, "guest_Voronoi_volume_A3": 14.7, "largest_move_of_the_host_A": 0.11, "guest_Bader_charge_e": 1.08, "guest_Hirshfeld_moment_muB": 0.0, "segregation_energy_eV": -0.62}, "PBEsol": {"guest_Hirshfeld_moment_muB": 0.0}, "RPBE": {"guest_Hirshfeld_moment_muB": 0.0}}, {"form": "in place of Si, 1.1 Å from the plane", "such_places_per_nm2": 2.82, "r²SCAN": {"site_without_the_guest": {"neighbours": "4 Si at a mean 2.64 Å, 4 Mo at a mean 2.63 Å and 3 Ti at a mean 2.89 Å", "Voronoi_volume_A3": 14.1}, "guest_to_neighbours_A": {"Si": [2.6, 2.62, 2.63, 2.66, 3.1, 3.25], "Mo": [2.64, 2.66, 2.66, 2.67], "Ti": [2.84, 2.84, 3.5, 3.54]}, "guest_Voronoi_volume_A3": 14.7, "largest_move_of_the_host_A": 0.13, "guest_Bader_charge_e": 1.08, "guest_Hirshfeld_moment_muB": 0.0, "segregation_energy_eV": -0.58}}, {"form": "in place of Si, 1.1 Å from the plane (the roomiest site)", "such_places_per_nm2": 1.41, "r²SCAN": {"site_without_the_guest": {"neighbours": "4 Mo at a mean 2.62 Å, 6 Si at a mean 2.85 Å, 3 Ti at a mean 2.91 Å and 3 N at a mean 3.94 Å", "Voronoi_volume_A3": 14.2}, "guest_to_neighbours_A": {"Si": [2.61, 2.64, 2.67, 2.67, 3.14, 3.14], "Mo": [2.62, 2.65, 2.65, 2.7], "Ti": [2.86, 2.86, 3.48, 3.57]}, "guest_Voronoi_volume_A3": 14.8, "largest_move_of_the_host_A": 0.1, "guest_Bader_charge_e": 1.09, "guest_Hirshfeld_moment_muB": 0.0, "segregation_energy_eV": -0.52}}, {"form": "in place of Si, 1.1 Å from the plane", "such_places_per_nm2": 1.41, "r²SCAN": {"site_without_the_guest": {"neighbours": "4 Si at a mean 2.66 Å, 4 Mo at a mean 2.63 Å and 3 Ti at a mean 2.88 Å", "Voronoi_volume_A3": 14.2}, "guest_to_neighbours_A": {"Si": [2.62, 2.62, 2.65, 2.65, 3.16, 3.16], "Mo": [2.64, 2.64, 2.65, 2.7], "Ti": [2.85, 2.85, 3.47, 3.55]}, "guest_Voronoi_volume_A3": 14.7, "largest_move_of_the_host_A": 0.12, "guest_Bader_charge_e": 1.08, "guest_Hirshfeld_moment_muB": 0.0, "segregation_energy_eV": -0.48}}, {"form": "in place of Si, 3.4 Å from the plane", "such_places_per_nm2": 1.41, "r²SCAN": {"site_without_the_guest": {"neighbours": "5 Mo at a mean 2.61 Å and 5 Si at a mean 2.64 Å", "Voronoi_volume_A3": 13.6}, "guest_to_neighbours_A": {"Mo": [2.58, 2.61, 2.66, 2.66, 2.78], "Si": [2.62, 2.65, 2.65, 2.7, 2.74, 3.14, 3.14, 3.27]}, "guest_Voronoi_volume_A3": 14.1, "largest_move_of_the_host_A": 0.1, "guest_Bader_charge_e": 1.31, "guest_Hirshfeld_moment_muB": 0.0, "segregation_energy_eV": -0.18}}, {"form": "in place of Si, 3.4 Å from the plane", "such_places_per_nm2": 2.82, "r²SCAN": {"site_without_the_guest": {"neighbours": "5 Mo at a mean 2.60 Å and 9 Si at a mean 2.88 Å", "Voronoi_volume_A3": 13.4}, "guest_to_neighbours_A": {"Mo": [2.61, 2.61, 2.66, 2.68, 2.7], "Si": [2.64, 2.65, 2.66, 2.67, 2.7, 2.97, 3.2, 3.2, 3.2]}, "guest_Voronoi_volume_A3": 13.9, "largest_move_of_the_host_A": 0.05, "guest_Bader_charge_e": 1.32, "guest_Hirshfeld_moment_muB": 0.0, "segregation_energy_eV": -0.15}}, {"form": "in place of Si, 1.4 Å from the plane (the tightest site)", "such_places_per_nm2": 1.41, "r²SCAN": {"site_without_the_guest": {"neighbours": "4 Mo at a mean 2.58 Å, 6 Si at a mean 2.70 Å and 1 Ti at a mean 2.47 Å", "Voronoi_volume_A3": 12.9}, "guest_to_neighbours_A": {"Si": [2.53, 2.6, 2.6, 2.63, 3.03, 3.03], "Mo": [2.55, 2.6, 2.69, 2.69], "Ti": [2.59]}, "guest_Voronoi_volume_A3": 13.9, "largest_move_of_the_host_A": 0.16, "guest_Bader_charge_e": 1.05, "guest_Hirshfeld_moment_muB": 0.26, "segregation_energy_eV": 0.16}}], "lowest_form": {"segregation_energy_eV": {"r²SCAN": -0.62, "PBEsol": -0.67, "RPBE": -0.6}, "agreement": "The methods agree on the sign. In r²SCAN, PBEsol and RPBE the interface binds the guest. They span 0.07 eV, or 10% of the largest."}, "cohesion": {"method": "The cell is parted between its two materials by 13 Å of vacuum, with a dipole correction, and relaxed. The change in the work of separation is the guest's energy on the faces less that in its lowest form at the interface (Rice and Wang's measure), so a positive one strengthens it and a negative one embrittles it. This is ideal brittle parting, with no plasticity, and it matters only as far as the guest gathers there. r²SCAN relaxed 3 of the potential's forms on the faces. The two materials stay joined at the cell's second interface.", "lab_check": "This sort missed its lab check, of the sign of a guest's effect on adhesion. With the guest in the lowest form that counted on either face, r²SCAN (in some cases r²SCAN+rVV10) had the right sign in 12 of 13 cases where it lowers a measured adhesion, and in 6 of 11 where it raises one (3 of 11 before we found values on oxides' faces unsound, and stopped counting them). With the guest kept on the wire's face those were 9 of 13 and 9 of 11. Most of the measurements are loose, and a bare face can be far more reactive than a real one.", "doubts": ["Some of these results are doubtful; see the notes after them."], "with_the_guest_on_the_face_of_the_wire": {"form": "in place of Si, in the outermost plane of the face of MoSi2", "r²SCAN": {"site_without_the_guest": {"neighbours": "4 Si at a mean 2.61 Å and 4 Mo at a mean 2.61 Å"}, "guest_to_neighbours_A": {"Si": [2.59, 2.64, 2.64, 2.68, 3.21, 3.21], "Mo": [2.64, 2.7, 2.7, 2.72]}, "largest_move_of_the_host_A": 0.12, "guest_Bader_charge_e": 1.26, "guest_Hirshfeld_moment_muB": 0.2, "change_in_work_function_eV": 0.19, "segregation_energy_eV": -1.48}, "PBEsol": {"guest_Hirshfeld_moment_muB": 0.0}, "RPBE": {"guest_Hirshfeld_moment_muB": 0.0}, "change_in_work_of_separation_eV_per_guest": {"r²SCAN": -0.86, "PBEsol": -0.79, "RPBE": -0.83}, "at_this_coverage": {"r²SCAN": {"J_m2": -0.19, "percent_of_the_clean_work": -4.5}}, "agreement": "The methods agree on the sign. In r²SCAN, PBEsol and RPBE it lowers the work of separation of the interface. They span 0.07 eV, or 8% of the largest."}, "with_the_guest_on_the_face_of_the_other_material": {"form": "2.1 Å beyond the outermost plane of the face of TiN, with one Si site left empty on the other face", "r²SCAN": {"site_without_the_guest": {"neighbours": "4 Si at a mean 2.61 Å and 4 Mo at a mean 2.61 Å"}, "guest_to_neighbours_A": {"Ti": [2.67, 2.7, 2.71], "N": [3.64, 3.65, 3.67]}, "largest_move_of_the_host_A": 0.07, "guest_Bader_charge_e": -0.06, "guest_Hirshfeld_moment_muB": 2.02, "change_in_work_function_eV": -0.97, "segregation_energy_eV": 0.79}, "PBEsol": {"guest_Hirshfeld_moment_muB": 1.71}, "RPBE": {"guest_Hirshfeld_moment_muB": 1.82}, "change_in_work_of_separation_eV_per_guest": {"r²SCAN": 1.41, "PBEsol": 2.03, "RPBE": 1.47}, "at_this_coverage": {"r²SCAN": {"J_m2": 0.32, "percent_of_the_clean_work": 7.4}}, "agreement": "The methods agree on the sign. In r²SCAN, PBEsol and RPBE it raises the work of this parting, which isn't the easiest. They span 0.62 eV, or 31% of the largest."}, "notes_on_the_results": {"doubts": ["In r²SCAN, PBEsol and RPBE, on the faces, the cell without the guest is magnetic, and the guest can change its moments.", "The clean MoSi2 parts more easily within itself, so this isn't where the joint would break, and its own atoms may also gain by staying on the other face."]}}, "structure": {"about": "The lowest form at the interface, relaxed in r²SCAN, in Å, from the guest outwards. The interface is normal to z.", "cell": [[9.035, 0.0, 0.0], [4.496, 7.837, 0.0], [1.122, 0.65, 23.159]], "atoms": "Ti 0.00 0.00 0.00; Si 2.18 1.44 0.15; Mo 2.30 -1.26 0.03; Si -0.15 -2.62 0.18; Mo -2.32 -1.27 -0.06; Mo 1.12 0.73 -2.29; Si -1.20 -0.61 -2.29; Si -2.28 1.36 -0.21; Mo -0.04 2.68 -0.05; Ti -0.82 -1.26 2.41; Ti 0.70 1.38 2.40; Si 1.10 -1.88 -2.16; Si -1.15 2.02 -2.29; Ti -2.32 1.34 2.27; Ti 2.16 -1.23 2.55; N -0.82 0.49 3.50; Si 3.35 -0.60 -2.22; Mo -1.15 -3.21 -2.29; Si 1.05 3.32 -2.32; N 0.67 -2.13 3.55; N 2.19 0.52 3.55; Mo -3.46 0.71 -2.29; Si 2.25 -3.90 0.09; Si 3.35 2.02 -2.26; Si 4.52 0.09 0.07; Si -0.03 0.06 -4.52; Si -3.43 -1.90 -2.26; Si -2.31 -3.88 -0.25; Ti 0.72 -3.85 2.36; Ti 3.69 1.34 2.35; Ti -3.88 -1.24 2.34; N -2.33 -2.12 3.49; N 0.68 3.12 3.49; Ti 0.67 -0.37 4.75; Ti 2.19 3.98 2.23; Mo 2.22 -1.25 -4.51; Si -0.03 -2.55 -4.52; Mo 4.47 2.66 -0.04; N -3.83 0.49 3.49; Si 2.20 1.36 -4.53; Si -4.50 -2.63 0.12; N -2.33 3.10 3.48; Ti -2.33 -0.37 4.66; Mo -2.30 -1.25 -4.53; Ti -0.84 2.23 4.67; Mo -0.06 2.67 -4.53; Si -2.33 1.36 -4.54; Ti -0.81 -3.00 4.71; Ti 2.19 2.24 4.71; N 3.69 3.10 3.48; Ti 2.19 -3.00 4.74; Ti 3.71 -0.37 4.73; N -0.83 -1.26 5.95; N 0.69 1.38 5.95; Si -2.27 -3.85 -4.53; Si -4.56 0.07 -4.53; N 2.20 -1.24 5.98; N -2.33 1.37 5.91; N -5.33 -2.12 3.54; Ti -3.82 -2.99 4.70; Si 5.59 3.33 -2.24; Mo -5.69 -3.21 -2.25; Mo 4.47 2.67 -4.53; Mo 1.08 0.71 -6.79; Si -4.58 -2.56 -4.52; Si -1.19 -0.60 -6.79; Ti -5.35 -3.82 2.38; Si 1.11 -1.89 -6.77; N 3.69 1.38 5.94; Si -1.18 2.02 -6.78; N -3.82 -1.26 5.95; N -0.81 3.98 5.95; Ti -0.80 0.49 7.15; Ti 5.21 2.23 4.65; N 2.18 3.98 5.95; Ti 0.71 -2.11 7.22; Si 3.33 -0.60 -6.77; Ti 2.19 0.49 7.24; Mo -1.17 -3.20 -6.77; Si 1.05 3.32 -6.77; Mo -3.44 0.71 -6.80; Si -3.42 -1.88 -6.79; Si 3.35 2.02 -6.79; Ti -2.31 -2.12 7.19; Ti 0.68 3.11 7.19; Ti -3.85 0.49 7.15; Ti -2.33 3.13 7.15; N 0.69 -0.37 8.40; Ti 3.69 3.11 7.18; N -2.32 -0.39 8.34; N -0.81 2.25 8.33; N 5.18 3.98 5.94; N -0.81 -2.99 8.40; N 2.19 2.23 8.41; Si -6.80 -3.85 -4.51; Si -0.05 0.06 -9.05; N 2.21 -2.99 8.40; N 3.71 -0.37 8.40; Ti -5.33 -2.12 7.24; Si -0.07 -2.56 -8.99; Mo 2.23 -1.24 -9.02; Si 5.58 3.31 -6.79; Mo -0.08 2.66 -9.02; Mo -5.69 -3.20 -6.78; Si 2.20 1.36 -9.06; Mo -2.31 -1.24 -9.06; Si -2.33 1.36 -9.11; Ti -0.82 -1.23 9.51; Ti 0.65 1.36 9.54; Ti -2.33 1.36 9.31; N -3.82 -2.99 8.41; Ti 2.22 -1.24 9.61; Si -2.28 -3.84 -8.99; N 5.18 2.24 8.34; Si -4.56 0.07 -9.10; Ti 3.73 1.36 9.55; Ti -3.81 -1.22 9.55; Ti -0.84 3.95 9.54; Mo 4.46 2.67 -9.06; Si -4.57 -2.55 -9.06; Ti 2.18 3.97 9.64; Si 1.06 -1.91 -11.08; Mo 1.07 0.71 -11.25; Si -1.17 -0.63 -11.38; Ti 5.21 3.96 9.51; Si 1.08 3.34 -11.05; Si -1.12 2.06 -11.39; Mo -1.17 -3.20 -11.23; Si 3.30 -0.61 -11.37; Mo -3.45 0.72 -11.33; Si -6.81 -3.86 -9.05; Si 3.28 2.08 -11.40; Si -3.41 -1.97 -11.40; Mo -5.70 -3.20 -11.25; Si 5.55 3.36 -11.38"}, "run_times": ["relaxations with the learned potential PET-MAD, which propose the guest's sites, 3 runs (81 to 135 atoms): 58 to 285 s each on 16 vCPUs (AMD EPYC, Intel Xeon).", "r²SCAN relaxation, 12 runs (81 to 135 atoms): 67 to 953 s each on 8 vCPUs (AMD EPYC, AMD EPYC 9755, Intel Xeon).", "r²SCAN single point, with a search for lower electronic states, in the DFT code, 4 runs (81 atoms): 231 to 391 s each on 8 vCPUs (AMD EPYC).", "PBEsol stresses of the perfect crystal, for its lattice, in the DFT code (3 atoms): 20 s on 16 vCPUs (AMD EPYC).", "PBEsol single point, with a search for lower electronic states, in the DFT code, 4 runs (81 atoms): 110 to 435 s each on 8 vCPUs (AMD EPYC, Intel Xeon).", "RPBE stresses of the perfect crystal, for its lattice, in the DFT code (3 atoms): 19 s on 16 vCPUs (AMD EPYC).", "RPBE single point, with a search for lower electronic states, in the DFT code, 4 runs (81 atoms): 134 to 208 s each on 8 vCPUs (AMD EPYC, Intel Xeon).", "r²SCAN single point, with a search for lower electronic states, in the DFT code, 2 runs (135 atoms): 37 to 137 s each on one H200.", "r²SCAN single point, with a search for lower electronic states, in the DFT code, 7 runs (135 atoms): 357 to 1,369 s each on 16 vCPUs (AMD EPYC, Intel Xeon).", "PBEsol single point, with a search for lower electronic states, in the DFT code (135 atoms): 222 s on 16 vCPUs (Intel Xeon).", "PBEsol single point, with a search for lower electronic states, in the DFT code, 2 runs (135 atoms): 19 to 51 s each on one H200.", "RPBE single point, with a search for lower electronic states, in the DFT code (135 atoms): 312 s on 16 vCPUs (Intel Xeon).", "RPBE single point, with a search for lower electronic states, in the DFT code, 6 runs (135 to 432 atoms): 21 to 69 s each on one H100.", "r²SCAN relaxation (135 atoms): 44 s on one H200.", "r²SCAN relaxation, 4 runs (135 atoms): 1,140 to 1,988 s each on 16 vCPUs (Intel Xeon).", "r²SCAN single point, with a search for lower electronic states, in the DFT code, in which at least one calculation stopped for want of memory, 2 runs: 147 to 159 s each on 16 vCPUs (AMD EPYC).", "r²SCAN single point, with a search for lower electronic states, in the DFT code, 5 runs (135 to 432 atoms): 49 to 169 s each on one H100.", "r²SCAN relaxation, 2 runs (135 to 432 atoms): 16 to 25 s each on one H100.", "PBEsol single point, with a search for lower electronic states, in the DFT code, 4 runs (135 to 432 atoms): 28 to 68 s each on one H100.", "rev-vdW-DF2 stresses of the perfect crystal, for its lattice, in the DFT code (3 atoms): 36 s on 16 vCPUs (Intel Xeon).", "rev-vdW-DF2 single point, with a search for lower electronic states, in the DFT code, 2 runs (81 atoms): 227 to 442 s each on 8 vCPUs (AMD EPYC, Intel Xeon).", "rev-vdW-DF2 single point, with a search for lower electronic states, in the DFT code, 2 runs (432 atoms): 24 to 33 s each on one H100."]}